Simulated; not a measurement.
{"step": "CHC(O)CHCC* → CCCHC(C)O* + H*", "face": "Rh(100)", "about": "Part of a network of reactions for the thermal atomic layer deposition of Rh on itself. The slab was cut from the crystal at rev-vdW-DF2's lattice (a = 3.811 Å), and is 7.6 Å thick, with its lowest 60% of atoms held. In rev-vdW-DF2 its surface energy is 14% above that of the lowest face that was tried, (111). In rev-vdW-DF2's tests of this slab with Cl, CO and an adatom, a finer k-mesh than the energies' moved an energy of adsorption by up to 0.01 eV (0.6%), a wider cell (where the site was the same) by 0.007 eV (0.4%), and more held layers by 0.02 eV (1.1%), where the percentages are of those energies' mean size.", "method": "Plane-wave PAW DFT in our DFT code. rev-vdW-DF2 made the structures and vibrations, from starts that learned potentials proposed, and r²SCAN+rVV10, optB88-vdW and RPBE are single points on those structures. optB88-vdW is close kin to rev-vdW-DF2, so their agreement shows little, and RPBE has no dispersion, so it binds large fragments too weakly. A star marks what is adsorbed. Each fragment is alone in its cell on a clean face, where a film that grows is crowded and rough. Energies are electronic, with no zero-point energy unless they say so. The slab is Rh80, with its lowest 48 atoms held, in a cell of 1.16 nm² by 25 Å, with a dipole correction. Its k-mesh is 2×2 shifted for structures and 3×3 for energies, which are extrapolated from a Gaussian smearing of 0.2 eV. Each energy had a search for lower electronic states. rev-vdW-DF2's also tested for a magnet, and the other methods have spin only where it found one. Wavenumbers are with the slab held still, so by the reduced mass the stretch of a bond to one of its atoms is too low, by up to about half where that atom is much the lighter. Reactants and products are each at their lowest found, and apart, from runs that aren't among those timed here. Atoms count as bonded within 1.22 times the sum of their covalent radii plus 0.1 Å, and hollows of different stacking aren't told apart.", "search": "The learned potential PET-MAD began 18 scans and 40 guesses with the bonds half made, and refined the lowest, which it also tried at 24 other places. Another learned potential climbed from 32 copies of the lowest tops. DFT tried 4 of the lowest paths, and a lower one may exist. Moves between sites and conformers are taken to be faster than the step. One calculator jumped between all these structures, which is the likely cause of any warning on its trajectory's energy.", "known_errors": ["Against 15 barriers of small molecules on Ru, Rh, Ir and NiAl, derived from measurements (three are those of functionals that match molecular beams, one of them RPBE), the mean absolute error was 0.41 eV (46% of the mean size) in rev-vdW-DF2, 0.50 (55%) in r²SCAN+rVV10, 0.35 (39%) in optB88-vdW and 0.16 (18%) in RPBE. On average rev-vdW-DF2 put the 7 from the gas 0.56 eV (77%) too low, the 5 splittings on the surface 0.29 eV (31%) too low and the 3 recombinations 0.28 eV (22%) too high. In rev-vdW-DF2, 29 differences between them of over 0.2 eV (0.87 on average) were 58% off, and 86% had the right sign. So rev-vdW-DF2 missed our pass mark (0.2 eV and 25%, with differences under 50% off and 85% right in sign). RPBE met it. Trends between faces are barely tested. No measured case had a halogen, a precursor or a large ligand, or was on Mo or a silicide.", "A random 162 steps were searched again on PET-MAD alone, about three times as hard and from another seed. In rev-vdW-DF2 its top was over 0.1 eV lower (about 14% of a typical barrier) in 24, and that much higher in 11. Only 10 of the lower ones were converged saddles that lead to the products, and those were at most 0.5 eV lower.", "As a test of the program alone, VASP made r²SCAN+rVV10 single points on the same structures for 1099 steps of smaller fragments without spin. Its barriers differed from our DFT code's by a mean 0.004 eV (0.6% of their mean size), and by at most 0.03."], "outcome": "The top is a saddle that was converged on DFT's forces, with a negative curvature along its mode. DFT relaxations from its two sides gave the structures before and after it. Those could stop at 0.05 eV/Å, so either may be a shelf and no true minimum.", "top_above_the_reactants_eV": {"rev-vdW-DF2": 0.65, "r²SCAN+rVV10": 0.73, "optB88-vdW": 0.76, "RPBE": 0.53, "range": "0.23 eV, 34% of their mean size (0.11 eV without RPBE)"}, "reaction_energy_eV": {"rev-vdW-DF2": -0.03, "r²SCAN+rVV10": -0.01, "optB88-vdW": 0.07, "RPBE": -0.15, "range": "0.22 eV, of values near zero (0.10 eV without RPBE)", "signs": "differ, but only by RPBE's"}, "rates": {"about": "By transition-state theory, at kT/h over the highest in free energy of the top and the two sides, with no tunnelling, diffusion or count of equivalent paths. Where two fragments meet, a constant is per site, and is to be multiplied by both coverages. The adsorbate's atoms vibrate harmonically on a rigid slab, with imaginary modes and those under 50 cm⁻¹ raised to that, which understates the entropy of what is loosely bound.", "°C": [200, 300, 400], "forward": {"rev-vdW-DF2_zero_point_change_to_the_top_eV": -0.17, "rev-vdW-DF2_prefactor_over_the_top_at_300_°C_per_s": "5.6e+13", "log10_rate_constant_per_s": {"rev-vdW-DF2": [8.4, 9.4, 10.2], "r²SCAN+rVV10": [7.6, 8.8, 9.6], "optB88-vdW": [7.3, 8.5, 9.4], "RPBE": [9.7, 10.5, 11.1], "range": [2.4, 2.0, 1.7], "range_without_RPBE": [1.1, 0.9, 0.8]}}, "backward": {"rev-vdW-DF2_zero_point_change_to_the_top_eV": -0.01, "rev-vdW-DF2_prefactor_over_the_top_at_300_°C_per_s": "6.7e+12", "log10_rate_constant_per_s": {"rev-vdW-DF2": [5.6, 6.9, 7.8], "r²SCAN+rVV10": [5.0, 6.4, 7.4], "optB88-vdW": [5.6, 6.9, 7.8], "RPBE": [5.6, 6.9, 7.8], "range": [0.6, 0.5, 0.4], "range_without_RPBE": [0.6, 0.5, 0.4]}}}, "in_rev-vdW-DF2": {"apart": {"CHC(O)CHCC*": "C to 2 Rh (×3); C to 1 Rh (×2); O to 1 Rh", "CCCHC(C)O*": "C to 3 Rh; C to 2 Rh; C to 1 Rh; C to 4 Rh", "H*": "H to 2 Rh"}, "along_the_path": {"before": {"eV_against_the_top_on_the_structures_mesh": -0.04, "parting_C6–H7_Å": 1.22, "bonded": "C to 3 Rh; C to 2 Rh; C to 1 Rh; C to 4 Rh; H to 1 Rh"}, "top": {"eV_against_the_top_on_the_structures_mesh": 0.0, "parting_C6–H7_Å": 1.45, "bonded": "C to 3 Rh; C to 2 Rh; C to 1 Rh; C to 4 Rh; H to 1 Rh"}, "after": {"eV_against_the_top_on_the_structures_mesh": -0.66, "parting_C6–H7_Å": 3.0, "bonded": "C to 3 Rh; C to 2 Rh; C to 1 Rh; C to 4 Rh; H to 2 Rh"}}, "at_the_top": {"bonds_to_the_slab_Å": {"C1–Rh(s)": [1.91, 2.01, 2.31], "C2–Rh(s)": [2.06, 2.14], "C3–Rh(s)": [2.16], "C6–Rh(s)": [2.09, 2.13, 2.18, 2.31], "H7–Rh(s)": [1.65]}, "own_bonds_Å": {"C1–C2": 1.38, "C2–C3": 1.42, "C3–H4": 1.09, "C3–C5": 1.52, "C5–C6": 1.52, "C5–O8": 1.22}, "bader_charge_e": -0.9, "bader_charges_e": {"C1": -0.3, "C2": -0.2, "C3": -0.07, "H4": 0.09, "C5": 1.02, "C6": -0.42, "H7": 0.04, "O8": -1.07}, "work_function_eV": {"clean": 5.37, "with_it": 5.69}, "d_band_centre_of_the_bonded_atoms_when_clean_eV": -1.7, "largest_move_of_a_slab_atom_Å": 0.17, "wavenumbers_cm-1": "536i 68 178 198 266 299 310 358 375 412 465 536 544 603 712 819 844 1011 1036 1221 1403 1653 1806 3083", "structure_Å": "C1 0.00 0.00 1.07; C2 -1.26 -0.17 1.61; C3 -1.80 -1.32 2.24; H4 -2.73 -1.28 2.82; C5 -0.91 -2.53 2.46; C6 -0.28 -2.95 1.14; H7 0.61 -3.95 1.69; O8 -0.83 -3.15 3.50; Rh(s) -1.75 1.21 0.16; Rh(s) 0.96 -1.52 0.16; Rh(s) 1.06 1.24 0.07; Rh(s) -1.82 -1.58 0.10; Rh(s) -1.70 -4.20 0.06; Rh(s) 1.01 -4.22 0.11"}}, "run_times": ["a search for a fragment's poses with the learned potential PET-MAD (88 atoms): 760 s on 16 vCPUs (AMD EPYC).", "a search for a step's saddles with the learned potential PET-MAD (88 atoms): 695 s on 16 vCPUs (Intel Xeon).", "rev-vdW-DF2 search for a saddle and its ends in our DFT code, with the learned potential PET-MAD choosing the steps, 2 runs (88 atoms): 475 to 1,235 s each on 16 vCPUs (AMD EPYC, Intel Xeon).", "rev-vdW-DF2 relaxation of a slab in our DFT code (80 atoms): 67 s on 16 vCPUs (Intel Xeon).", "rev-vdW-DF2 single point on a slab in our DFT code, with a search for lower electronic states, 3 runs (80 to 88 atoms): 36 to 816 s each on 16 vCPUs (AMD EPYC, Intel Xeon).", "r²SCAN+rVV10 single point on a slab in our DFT code, with a search for lower electronic states, 2 runs (80 to 88 atoms): 157 to 222 s each on 16 vCPUs (AMD EPYC).", "optB88-vdW single point on a slab in our DFT code, with a search for lower electronic states, 2 runs (80 to 88 atoms): 115 to 129 s each on 16 vCPUs (Intel Xeon).", "RPBE single point on a slab in our DFT code, with a search for lower electronic states, 2 runs (80 to 88 atoms): 107 to 153 s each on 16 vCPUs (AMD EPYC, Intel Xeon).", "searches for saddles and their ends with a learned potential, and not DFT (88 atoms): 28 s on one shared H100.", "rev-vdW-DF2 force constants of an adsorbate by finite differences in our DFT code, 2 runs (88 atoms): 1,004 to 1,133 s each on 16 vCPUs (Intel Xeon)."]}